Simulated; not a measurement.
{"step": "H2O* → OH* + H*", "covered_by": "O*, 9 in the cell, or 7.3 a nm²", "face": "tetragonal MoSi₂(112)", "about": "Part of a network of reactions for the thermal atomic layer deposition of MoSi2 on itself. The slab was cut from the crystal at rev-vdW-DF2's lattice (a = 3.215, c = 7.867 Å), and is 8.3 Å thick, with its lowest 57% of atoms held and Si outermost. In rev-vdW-DF2 it had the lowest surface energy of 19 endings of 9 low-index faces that aren't polar, each in its smallest cell, at chemical potentials midway between those of the film's equilibria with its two neighbouring solids. In rev-vdW-DF2's tests of this slab with Cl, CO and an adatom, a finer k-mesh than the energies' moved an energy of adsorption by up to 0.02 eV (1.8%), a wider cell (where the site was the same) by 0.03 eV (2.3%), and more held layers by 0.09 eV (7.4%), where the percentages are of those energies' mean size. Its outer atoms shift off their symmetric places, in patterns that lie within 0.02 eV a cell of one another. The film is taken to be this form of the crystal, though it may grow in another, or be amorphous.", "method": "Plane-wave PAW DFT in our DFT code. rev-vdW-DF2 made the structures and vibrations, from starts that learned potentials proposed, and r²SCAN+rVV10, optB88-vdW and RPBE are single points on those structures. optB88-vdW is close kin to rev-vdW-DF2, so their agreement shows little. RPBE has no dispersion, so it binds large fragments too weakly, to the slab and to each other. A star marks what is adsorbed. Energies are electronic, with no zero-point energy unless they say so. PET-MAD ran with D3 dispersion. The slab is Mo24Si60, with its lowest 48 atoms held, in a cell of 1.24 nm² by 25 Å, with a dipole correction. Its k-mesh is 2×2 shifted for structures and 3×3 for energies, which are extrapolated from a Gaussian smearing of 0.2 eV. Each energy had a search for lower electronic states. rev-vdW-DF2's also tested for a magnet, and the other methods have spin only where it found one. In a bond or a structure the slab's atoms are marked (s) and the layer's (l), and z is from the slab's highest atom under the layer alone. Atoms count as bonded within 1.22 times the sum of their covalent radii plus 0.1 Å, and hollows of different stacking aren't told apart. Wavenumbers are with the slab held still, so by the reduced mass the stretch of a bond to one of its atoms is too low, by up to about half where that atom is much the lighter. The layer is held still too, so the stretch of a heavy atom's bond to one of its light atoms can be several times too low. The layer's copies are spectators, and whatever the equation names is added to them. Every structure has that same count, which stay whole on the slab but are arranged anew, and its energy is taken against the layer alone, as its own search arranged it, which needn't be the lowest way. What is added can squeeze the spectators into the rest of a small cell, which can cost more than on a wide face at this coverage. Only a metal atom that is added, bare or in a complex, may bond to spectators, and not if one of its ligands is their like. Any other bond to one counts as another species, and so as another step. Whether such a layer would form, or last at a process's temperature, isn't tested here. Each reactant and product is at its lowest found, in a cell of its own with the whole layer.", "the_layer_alone_in_rev-vdW-DF2": {"copies_by_their_bonds": {"O to 1 Mo and 2 Si": 5, "O to 2 Si": 4}, "it_rebuilds_the_face": "It moves atoms of the slab by up to about 1.4 Å."}, "search": "The learned potential PET-MAD began 18 scans and 40 guesses with the bonds half made, tried tops in 64 further arrangements of the spectators, and refined the lowest. DFT tried 3 of its lowest paths, and a lower one may exist. Moves between sites, of the spectators too, are taken to be faster than the step.", "known_errors": ["Against 15 barriers of small molecules on Ru, Rh, Ir and NiAl, derived from measurements (three are those of functionals that match molecular beams, one of them RPBE), the mean absolute error was 0.41 eV (46% of the mean size) in rev-vdW-DF2, 0.50 (55%) in r²SCAN+rVV10, 0.35 (39%) in optB88-vdW and 0.16 (18%) in RPBE. On average rev-vdW-DF2 put the 7 from the gas 0.56 eV (77%) too low, the 5 splittings on the surface 0.29 eV (31%) too low and the 3 recombinations 0.28 eV (22%) too high. In rev-vdW-DF2, 29 differences between them of over 0.2 eV (0.87 on average) were 58% off, and 86% had the right sign. So rev-vdW-DF2 missed our pass mark (0.2 eV and 25%, with differences under 50% off and 85% right in sign). RPBE met it. Trends between faces are barely tested. No measured case had a halogen, a precursor or a large ligand, or was on Mo or a silicide.", "That check is of clean faces. Among spectators only two values were checked, water's binding among O on Ru and CO's barrier to burning among O on Rh (with 0.44 of a layer, against the measured 0.5), and the mean absolute error was 0.18 eV (20% of the mean size) in rev-vdW-DF2, 0.33 (37%) in r²SCAN+rVV10, 0.18 (21%) in optB88-vdW and 0.27 (30%) in RPBE. These are too few for a pass.", "A lower arrangement may exist. A fragment that is no step's reactant has seldom had such a start.", "Of 161 random states and tops on covered faces, a search twice as long from another seed found one lower by over 0.1 eV for 29 (18%), by 1.12 eV at most, and only a higher one for 25. It found one for 1 of the 2 that had none.", "In 14 random cases with no spin in the narrower cells, VASP's r²SCAN+rVV10 gave the saddles' heights over their two ends within 0.008 eV of this program's on average (1.0% of their mean size), and 0.04 eV at worst."], "outcome": "The top is a saddle that was converged on DFT's forces, with a negative curvature along its mode. DFT relaxations from its two sides gave the structures before and after it. Those could stop at 0.05 eV/Å, so either may be a shelf and no true minimum.", "top_above_the_reactants_eV": {"covered": {"r²SCAN+rVV10": 1.03, "optB88-vdW": 0.77, "RPBE": 0.86}, "clean": {"rev-vdW-DF2": 0.4, "r²SCAN+rVV10": 0.43, "optB88-vdW": 0.4, "RPBE": 0.49}}, "top_above_the_free_molecule_eV": {"covered": {"r²SCAN+rVV10": 0.17, "optB88-vdW": 0.0, "RPBE": 0.54, "signs": "too near zero to tell"}, "clean": {"rev-vdW-DF2": -0.04, "r²SCAN+rVV10": -0.13, "optB88-vdW": -0.02, "RPBE": 0.36}}, "top_above_the_products_eV": {"covered": {"r²SCAN+rVV10": 2.08, "optB88-vdW": 1.47, "RPBE": 1.54}, "clean": {"rev-vdW-DF2": 1.82, "r²SCAN+rVV10": 1.97, "optB88-vdW": 1.92, "RPBE": 1.92}}, "reaction_energy_eV": {"covered": {"r²SCAN+rVV10": -1.05, "optB88-vdW": -0.7, "RPBE": -0.68, "signs": "agree"}, "clean": {"rev-vdW-DF2": -1.42, "r²SCAN+rVV10": -1.54, "optB88-vdW": -1.52, "RPBE": -1.43}}, "rise_of_the_top_from_the_clean_face_eV": {"r²SCAN+rVV10": 0.29, "optB88-vdW": 0.02, "signs": "too near zero to tell"}, "rates": {"about": "By transition-state theory, at kT/h over the highest in free energy of the top and the two sides, with no tunnelling, diffusion or count of equivalent paths. Where two fragments meet, a constant is per site, and is to be multiplied by both coverages. The adsorbate's atoms vibrate harmonically on a rigid slab, with imaginary modes and those under 50 cm⁻¹ raised to that, which understates the entropy of what is loosely bound. They leave out the layer's own vibrations and the entropy of its arrangements.", "°C": [200, 300, 400], "forward": {"rev-vdW-DF2_prefactor_over_the_top_at_300_°C_per_s": "1.2e+13", "log10_rate_constant_per_s": {"rev-vdW-DF2": [5.1, 6.6, 7.6], "r²SCAN+rVV10": [4.0, 5.7, 6.8], "optB88-vdW": [6.8, 7.9, 8.8], "RPBE": [5.7, 7.1, 8.1], "range": [2.8, 2.2, 2.0], "range_without_RPBE": [2.8, 2.2, 2.0]}}, "backward": {"rev-vdW-DF2_zero_point_change_to_the_top_eV": -0.09, "rev-vdW-DF2_prefactor_over_the_top_at_300_°C_per_s": "2.3e+13", "log10_rate_constant_per_s": {"rev-vdW-DF2": [-3.3, -0.3, 1.8], "r²SCAN+rVV10": [-7.9, -4.1, -1.4], "optB88-vdW": [-1.4, 1.3, 3.1], "RPBE": [-2.2, 0.6, 2.6], "range": [6.5, 5.4, 4.5], "range_without_RPBE": [6.5, 5.4, 4.5]}}, "from_the_gas": {"about": "Of an ideal gas that is trapped at every collision, and then either leaves or takes this step, on 15 sites a nm². It assumes a free way to where the path begins, which may be a ready hole in the layer, so the real chance may be orders of magnitude lower.", "collisions_per_site_and_s_at_10_Pa": [19000.0, 17000.0, 16000.0], "log10_chance_per_collision_if_the_way_in_is_free": {"rev-vdW-DF2": [-3.5, -3.3, -3.2], "r²SCAN+rVV10": [-3.7, -3.5, -3.3], "optB88-vdW": [-2.0, -2.1, -2.1], "RPBE": [-7.6, -6.8, -6.1], "range": [5.6, 4.7, 4.0], "range_without_RPBE": [1.7, 1.4, 1.2]}}}, "in_rev-vdW-DF2": {"apart": {"H2O*": "O to 1 Si", "H*": "H to 1 Mo and 1 Si", "OH*": "O to 2 Si"}, "along_the_path": {"before": {"eV_against_the_top_on_the_structures_mesh": -0.66, "parting_O1–H3_Å": 0.98, "bonded": "O to 1 Si"}, "top": {"eV_against_the_top_on_the_structures_mesh": 0.0, "parting_O1–H3_Å": 1.34, "bonded": "O to 1 Si; H to 1 Mo"}, "after": {"eV_against_the_top_on_the_structures_mesh": -1.39, "parting_O1–H3_Å": 3.13, "bonded": "O to 1 Si; H to 1 Mo and 1 Si"}}, "at_the_top": {"bonds_to_the_slab_Å": {"O1–Si(s)": [1.82], "H3–Mo(s)": [2.12]}, "own_bonds_Å": {"O1–H2": 0.98}, "bader_charge_e": -0.47, "bader_charges_e": {"O1": -1.25, "H2": 0.58, "H3": 0.21}, "work_function_eV": {"the_layer_alone": 5.28, "with_it": 5.04}, "wavenumbers_cm-1": "1325i 125 209 383 481 696 851 1098 3562", "to_the_nearest_spectators_Å": ["H2–O(l) 3.33", "H2–O(l) 3.65", "H3–O(l) 3.97"]}}, "doubts": ["The barrier to getting through the layer from the gas has no estimate here, and may be what limits this step."], "notes_on_the_results": {"doubts": ["H2O*, with the layer, moves an atom of the slab by about 1.44 Å, so it doesn't simply lie on the face as that was cut.", "H*, with the layer, moves an atom of the slab by about 1.49 Å, so it doesn't simply lie on the face as that was cut.", "OH*, with the layer, moves an atom of the slab by about 1.7 Å, so it doesn't simply lie on the face as that was cut.", "The top, with the layer, moves an atom of the slab by about 1.93 Å, so it doesn't simply lie on the face as that was cut."]}, "run_times": ["a search for a fragment's layers with the learned potential PET-MAD (105 atoms): 2,355 s on 16 vCPUs (AMD EPYC).", "anneals by molecular dynamics, and relaxations with a learned potential, and not DFT (93 atoms): 99 s on one shared H100.", "relaxations with a learned potential, and not DFT (93 atoms): 1 s on one shared H100.", "rev-vdW-DF2 relaxation of a slab in our DFT code, 5 runs (93 atoms): 51 to 69 s each on 16 vCPUs (AMD EPYC).", "rev-vdW-DF2 single point on a slab in our DFT code, with a search for lower electronic states, 5 runs (93 to 96 atoms): 22 to 343 s each on 16 vCPUs (AMD EPYC, Intel Xeon).", "a search for a fragment's poses with the learned potential PET-MAD (87 atoms): 228 s on 16 vCPUs (AMD EPYC).", "a search for a step's saddles with the learned potential PET-MAD, 2 runs (87 to 96 atoms): 532 to 804 s each on 16 vCPUs (AMD EPYC, Intel Xeon).", "a search for a fragment's poses among spectators with the learned potential PET-MAD (96 atoms): 1,057 s on 16 vCPUs (Intel Xeon).", "rev-vdW-DF2 search for a saddle and its ends in our DFT code, with the learned potential PET-MAD choosing the steps (96 atoms): 2,671 s on 16 vCPUs (Intel Xeon).", "r²SCAN+rVV10 single point on a slab in our DFT code, with a search for lower electronic states, 3 runs (93 to 96 atoms): 87 to 358 s each on 16 vCPUs (AMD EPYC, Intel Xeon).", "optB88-vdW single point on a slab in our DFT code, with a search for lower electronic states, 3 runs (93 to 96 atoms): 36 to 129 s each on 16 vCPUs (AMD EPYC, Intel Xeon).", "RPBE single point on a slab in our DFT code, with a search for lower electronic states, 3 runs (93 to 96 atoms): 26 to 59 s each on 16 vCPUs (AMD EPYC, Intel Xeon).", "rev-vdW-DF2 force constants of an adsorbate by finite differences in our DFT code (96 atoms): 660 s on 16 vCPUs (Intel Xeon)."]}